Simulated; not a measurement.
{"formula": "ZrGeF6", "space_group": "P2/c", "property": "lattice thermal conductivity", "of": {"temperature_K": 600}, "method": {"name": "the phonons' Boltzmann equation by relaxation times, with three-phonon and isotope scattering, and wave-like tunnelling between branches, on forces from r²SCAN+rVV10", "program": "The DFT code and phono3py 4.13, with our own scripts for the force constants", "known_error": "In our tests near 300 K, some in PBEsol, crystals that were too anharmonic for this method or had imaginary modes came out at 0.3 to 4 times the measured value."}, "notes": ["The crystal is taken as perfectly ordered, and any mixing of its elements on one kind of site, as in a solid solution, would usually lower the conductivity, and greatly if their masses differ widely.", "An element's sites are numbered in the order in which the structure lists them.", "Wavevectors q are in the reciprocal axes of the conventional cell.", "The remaining notes are on the crystal's structure and ground state.", "The gap of a halide in r²SCAN+rVV10 is typically 25 to 35% too narrow, by our tests."], "caution": "Some of these results are doubtful; see the notes after them.", "values": {"conductivity_W_per_m_K": null}, "structure": {"cell": {"a": 6.422, "b": 5.195, "c": 7.114, "beta": 118.74}, "sites": [["Zr", "2e", 0, 0.0363, 0.25], ["Ge", "2f", 0.5, 0.5902, 0.25], ["F", "4g", 0.105, 0.1963, 0.0173], ["F", "4g", 0.2424, 0.3112, 0.4174], ["F", "4g", 0.3256, 0.15, 0.8053]], "relaxed_in": "r²SCAN+rVV10", "starting_structure": "a guess, made by putting other elements into another crystal's structure, and relaxing or resizing it with learned potentials"}, "ground_state": {"method": "r²SCAN+rVV10", "program": "dft", "energy_above_hull_meV_per_atom": 18, "magnetic_order": "none"}, "notes_on_the_results": {"notes": ["The conductivity isn't settled, since the fitted force constants give imaginary phonons, among them a long sound wave of 7i cm⁻¹ at q = (0, 0, 1/7) (in the Brillouin zone of P2/c), moving the atoms mostly along b, with 44% of its kinetic energy on F (15% on F2 and 15% on F3), 30% on Zr and 26% on Ge, which may be the fit's error or a real instability.", "With the imaginary modes simply left out, phono3py gives 1.2 W/(m K) at 600 K, as a mean over directions, with principal values from 0.64 to 1.7. That is by relaxation times and tunnelling, and without four-phonon scattering. It may be far off, and counts as no value. In our test in DFT, five real crystals with modes of up to 110i cm⁻¹ came out at 0.3 to 1.9 times their measured conductivities.", "In its harmonic spectrum, by frozen waves, a mode at Γ or on the zone's boundary is too soft, beside the calculation's noise, to be sure of its frequency or that it's real.", "The remaining notes are on the crystal's structure and ground state.", "An estimate puts this formula's other structure higher. It rests on a stored DFT result in the DFT code's r²SCAN, shifted by a fit to the scale of the DFT code's r²SCAN+rVV10. Only the shift depends on a structure that a learned potential relaxed."]}, "run_times": {"this_property": ["Drawing of randomly displaced supercells: 2 s on 4 vCPUs (AMD EPYC).", "r²SCAN+rVV10 single point, 80 runs: from 4 s (48 atoms, 6 k-points) to 18 s (80 atoms, 2×2×2 k-mesh) on 16 vCPUs (AMD EPYC), summing to 12 min.", "r²SCAN+rVV10 single point, 10 runs: from 9 s (48 atoms, 4 k-points) to 13 s (64 atoms, 3 k-points) on 4 vCPUs (AMD EPYC), summing to 1.7 min.", "r²SCAN DFPT permittivity and Born charges with their ground state (16 atoms, 48 k-points, further k-points of its own for the field's response): 12 s on 16 vCPUs (AMD EPYC).", "phono3py, harmonic phonons, after a fit of force constants to given forces (16 atoms, 441 q-points): 76 s on 16 vCPUs (Intel Xeon).", "phono3py, phonon Boltzmann transport by relaxation times with three-phonon scattering, after a fit of force constants to given forces (16 atoms, 441 q-points): 3.5 min on 16 vCPUs (Intel Xeon).", "Together these used 4.7 vCPU-hours."]}}